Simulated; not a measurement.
{"formula": "MnNbF6", "space_group": "Fm-3m", "property": "band gap and magnetic moments under pressure", "method": {"name": "r²SCAN+U (U = 1.7 eV on Mn), from cells of slightly less and more volume with the shape and atoms relaxed, at 0 K", "program": "dft", "known_error": "In our tests of r²SCAN on nine mostly stiff crystals without moments, the gap's dE/d ln V was on average 1.0 eV from the measured one and its dE/dP 7 meV per GPa, though a soft crystal's error per GPa can be many times that, and those tests say nothing of a magnet's slopes."}, "notes": ["The remaining notes are on the crystal's structure and ground state.", "r²SCAN+U can choose the wrong magnetic order, or give one to a crystal that really has none."], "caution": "Some of these results are doubtful; see the notes after them.", "values": {"gap_slope_with_pressure_meV_per_GPa": -13.0, "gap_slope_with_log_volume_eV": 0.98, "least_direct_gap_slope_with_log_volume_eV": 0.95, "log_moment_slope_with_log_volume": 0.1, "hydrostatic_bulk_modulus_GPa": 75.2}, "structure": {"cell": {"a": 8.183}, "sites": [["Mn", "4a", 0, 0, 0], ["Nb", "4b", 0.5, 0.5, 0.5], ["F", "24e", 0.2576, 0, 0]], "relaxed_in": "r²SCAN+U (U = 1.7 eV on Mn)", "starting_structure": "a calculated one from the Materials Cloud three-dimensional crystals database, as copied in the data set Massive Atomic Diversity"}, "ground_state": {"method": "r²SCAN+U", "program": "dft", "energy_above_hull_meV_per_atom": 7, "band_gap_eV": 0.68, "magnetic_order": "antiferromagnetic"}, "notes_on_the_results": {"notes": ["With 2% less and more volume (steps of 0.02 in ln V), and the shape and atoms relaxed, in the same magnetic order, the pressure changes by +1.60 and −1.41 GPa, which is a bulk modulus of 75.2 GPa.", "The r²SCAN+U gap changes by −19 meV when squeezed and by +20 meV when stretched, so dE/d ln V is 0.98 eV and dE/dP is −13.0 meV per GPa.", "The least direct gap changes by −18 meV when squeezed and by +20 meV when stretched, so its dE/d ln V is 0.95 eV and its dE/dP is −12.6 meV per GPa.", "The integral of the spin density's size, which is 0.73 μB per atom, changes by −0.20% when squeezed and by +0.19% when stretched, so d ln m/d ln V is 0.10.", "Its elastic constants didn't settle whether the structure is mechanically stable, and these results are for it with its symmetry kept.", "A slope of under 1 eV in the volume is within the method's error, so even its sign is unsure.", "The remaining notes are on the crystal's structure and ground state.", "The crystal lies 7 meV per atom above another structure of this formula, a measured one (COD 1507759) in space group R-3.", "In its magnetic order, a distortion strains the crystal by up to 0.2% and shifts atoms by up to 0.05 Å, which is averaged out in the structure that is given.", "The crystal has moments on Nb, which has no U, and in our tests on such compounds the gap in r²SCAN+U was typically a third of HSE06's."]}, "run_times": {"this_property": ["r²SCAN+U relaxation in a fixed cell, 5 runs (16 atoms, 150 k-points, spin-polarised): from 8 s (2 steps) to 14 s (4 steps) on 16 vCPUs (AMD EPYC), summing to 58 s.", "r²SCAN+U single point with band energies, 3 runs (16 atoms, 150 k-points, bands at 17 k-points, spin-polarised): 6 to 10 s each on 16 vCPUs (AMD EPYC), summing to 23 s.", "Together these used 22 vCPU-minutes."]}}